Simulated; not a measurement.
{"formula": "Ba2SnO4", "space_group": "I4/mmm", "property": "point defect", "of": {"defect": "interstitial Ba"}, "method": {"name": "r²SCAN supercell at one k-point, searched from several starting structures in PBEsol, relaxed in VASP, given its energies by single points in our DFT code, corrected for its size, and set against HSE06's band edges", "program": "VASP 6.6.1 for the supercells' structures, with our DFT code for their energies, our DFT code for the band edges and the permittivity, and pydefect 0.10.1 for the correction", "known_error": "This sort of defect wasn't checked systematically, but donors' levels deeper than 0.1 eV were 0.4 eV from measured ones on average, and anion vacancies' 0.6 eV; formation energies were 0.5 eV off for Schottky and Frenkel pairs, nearly all in halides, and a like calculation of neutral oxygen vacancies was 0.8 eV off. All those tests but the oxygen vacancies' had VASP's energies for the supercells, and not our DFT code's. The cells weren't relaxed again in our DFT code, which would usually change the energies only slightly."}, "notes": ["Only a few of its possible places were calculated, so a lower one may have been missed. Only the nearest neighbours are listed, so longer bonds may be left out. HSE06 often makes so wide a gap too narrow, by a few tenths of an eV or, in the widest, by over 2 eV, so levels may lie further from one edge or both than is given, and one just inside the true gap may be missed. The edges' error also passes into the formation energies of charged states, and of those with a shallow or localised carrier.", "The remaining notes are on the crystal's structure and ground state.", "The gap in r²SCAN is typically 20 to 30% too narrow, by our tests."], "caution": "Some of these results are doubtful; see the notes after them.", "values": {"host_band_gap_eV": 4.37, "stable_charges": [2, 1, 0], "further_charges_may_be_stable": true, "transition_levels": [{"charges": "+2/+1", "above_valence_band_eV": 4.3, "below_conduction_band_eV": 0.07, "kind": "shallow donor"}, {"charges": "+1/0", "above_valence_band_eV": 4.35, "below_conduction_band_eV": 0.02, "kind": "shallow donor"}], "formation_energy_with_fermi_level_at_valence_band_top_eV": {"+2": -1.04, "+1": 3.26, "0": 7.61}, "formation_energy_with_fermi_level_in_mid_gap_eV": 3.33, "growth_for_these_energies": {"favours_the_defect": "most", "chemical_potentials_from_elements_at_0_K_eV": {"Ba": -1.94}, "in_equilibrium_with": ["solid BaO from the Materials Project", "solid BaSn₂ from the Materials Project"]}, "opposite_growth": {"chemical_potentials_from_elements_at_0_K_eV": {"Ba": -4.84}, "in_equilibrium_with": ["O₂ gas at 1000 K and 1 bar", "solid Ba₃Sn₂O₇ from the Materials Project"], "adds_to_formation_energy_eV": 2.91}}, "structure": {"cell": {"a": 4.159, "c": 13.311}, "sites": [["Ba", "4e", 0, 0, 0.3538], ["Sn", "2a", 0, 0, 0], ["O", "4c", 0, 0.5, 0], ["O", "4e", 0, 0, 0.1552]], "relaxed_in": "r²SCAN", "starting_structure": "a measured one from the Crystallography Open Database"}, "ground_state": {"method": "r²SCAN", "program": "our DFT code", "energy_above_hull_meV_per_atom": 0, "magnetic_order": "none"}, "notes_on_the_results": {"notes": ["Charges from +2 to 0 were calculated, in a supercell of 63 atoms whose images lie 11.1 Å apart. There, at one k-point, VASP relaxed five defect structures with PBEsol, and then, with r²SCAN, the best at each charge that the defect held. A relaxation stops, often at its first step in the second functional, once it is predicted to gain under 4 meV more in the first or 8 meV in the second, and that gain is counted. One that runs out of steps may have up to 50 meV left. The size correction (after Kumagai and Oba) uses a static permittivity of 12.9 to 19.6 by axis.", "Aligned by the mean electrostatic potential, HSE06's valence-band top lies 0.77 eV below r²SCAN's, and its conduction-band bottom 0.16 eV above r²SCAN's, whose gap is 3.44 eV with the supercell's settings. These values leave out spin–orbit coupling, which hardly changes the ground state's gap. Unless it is said below, a deep level stays put while those edges move, so its depth changes by that edge's shift.", "The formation energies and levels are from single points in our DFT code with r²SCAN, at the same k-point, on the structures that VASP relaxed: the perfect cell's and the defect's at a charge of +2. The elements' energies are our DFT code's too, as the chemical potentials are. The structures, the spins, the orbitals that decide which states count and the band masses are VASP's. So are r²SCAN's own gap and band edges above.", "The level (+2/+1) is shallow: no deeper state of its electron was found by a search that began in PBEsol, and a hydrogen-like model with a calculated band mass of 0.39 free-electron masses binds it by roughly 0.073 eV. The level (+1/0) is shallow: no deeper state of its electron was found by a search that began in PBEsol, and a hydrogen-like model with a calculated band mass of 0.39 free-electron masses binds it by roughly 0.018 eV.", "At a charge of +2, it has 6 O at 2.56 to 2.88 Å and 4 Ba at 2.97 Å.", "No run was made at a negative charge, since the search stops where PBEsol shows no level of the defect's own for more electrons, so such a state isn't ruled out.", "O₂ is taken as no richer than at 1000 K and 1 bar, and all else is at 0 K. With the Fermi level less than 0.52 eV above the valence-band top its energy is below zero, so it would form until it had pushed the Fermi level back."]}, "run_times": {"this_property": ["Our DFT code, r²SCAN single point, 3 runs: from 4 s (7 atoms, 72 k-points) to 77 s (63 atoms, 1 k-point) on 4 vCPUs (Intel Xeon), summing to 2.4 min.", "Our DFT code, HSE06 single point with band energies (7 atoms, 75 k-points, bands at 4 k-points): 42 s on 16 vCPUs (Intel Xeon).", "Our DFT code, r²SCAN single point with band energies (7 atoms, 147 k-points, bands at 4 k-points): 4 s on 4 vCPUs (Intel Xeon).", "Our DFT code, r²SCAN DFPT Γ-point phonons, permittivity and Born charges with their ground state (7 atoms, 72 k-points, 72-point k-mesh for the field's response in a reduced basis): 4.4 min on 4 vCPUs (Intel Xeon).", "pydefect, finite-size charge corrections, 6 runs: 2 to 3 s each on 4 vCPUs (AMD EPYC), summing to 16 s.", "Its runs, timed or not, include those on the perfect crystal, and any on an element, but not those behind its hull of competing phases."]}}